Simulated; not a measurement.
{"formula": "C6H4Cl2N2O", "space_group": "C2/c", "property": "effective masses", "method": {"name": "r²SCAN+rVV10 without spin–orbit coupling or phonons, as the bare bands' conductivity masses, averaged over each edge's carriers at 300 K", "program": "The DFT code and BoltzTraP2 26.3.1"}, "notes": ["A carrier's mass is the harmonic mean over directions.", "The distance to the next band is the least at one k-point, among the states within 0.1 eV of the edge.", "A density-of-states mass gives the effective density of states at 300 K, and can lie under the conductivity mass where a band isn't parabolic.", "Values are capped at 50 mₑ. A heavier mass is only rough, and the interpolation's noise can make it far too light.", "Coordinates of k are in the reciprocal axes of the conventional cell.", "The remaining notes are on the crystal's structure and ground state.", "In a crystal of molecules, the gap in r²SCAN+rVV10 was typically 35 to 45% narrower than by G₀W₀ in our tests."], "structure": {"cell": {"a": 28.474, "b": 3.636, "c": 15.022, "beta": 118.07}, "sites": [["C", "8f", 0.0725, 0.2269, 0.0444], ["C", "8f", 0.083, 0.3648, 0.1381], ["C", "8f", 0.1132, 0.2236, 0.0189], ["C", "8f", 0.1336, 0.4959, 0.2027], ["C", "8f", 0.1635, 0.3598, 0.0879], ["C", "8f", 0.2468, -0.0189, 0.8774], ["H", "8f", 0.0336, 0.1248, -0.0088], ["H", "8f", 0.1433, 0.3939, 0.7765], ["H", "8f", 0.2006, 0.2344, -0.0007], ["H", "8f", 0.2432, 0.1582, 0.3098], ["O", "8f", 0.2103, -0.0117, 0.8988], ["N", "8f", 0.1724, 0.4931, 0.1771], ["N", "8f", 0.2052, 0.3583, 0.0645], ["Cl", "8f", 0.033, 0.3736, 0.1726], ["Cl", "8f", 0.101, 0.0544, 0.903]], "relaxed_in": "r²SCAN+rVV10", "starting_structure": "a measured one from the Crystallography Open Database"}, "values": {"electron_mass_mₑ": 7.4, "electron_masses_by_direction_mₑ": {"along b": 2.8, "at 5° from c": 25, "at 5° from the normal to the bc plane": "over 50"}, "electron_density_of_states_mass_mₑ": 6.5, "effective_density_of_conduction_states_at_300_K_per_cm3": 4.2e+20, "conduction_bottom_at": "zone-boundary point k = (0.5, 0.5, 0)", "distance_to_the_next_conduction_band_eV": 0.0, "hole_mass_mₑ": 5.3, "hole_masses_by_direction_mₑ": {"along b": 1.9, "at 16° from a": 36, "at 16° from the normal to the ab plane": "over 50"}, "hole_density_of_states_mass_mₑ": 7.9, "effective_density_of_valence_states_at_300_K_per_cm3": 5.6e+20, "valence_top_at": "Γ", "distance_to_the_next_valence_band_eV": 0.0}, "ground_state": {"method": "r²SCAN+rVV10", "program": "dft", "energy_above_hull_meV_per_atom": 250, "magnetic_order": "none"}, "notes_on_the_results": {"notes": ["Electrons, whose edge lies at the zone-boundary point k = (0.5, 0.5, 0): 2.79 mₑ along b, 25.1 at 5° from c and 160 at 5° from the normal to the bc plane, with a harmonic mean of 7.41. Their density-of-states mass, with all bands and valleys, is 6.52 mₑ. At the edge's own wavevector, the next band lies 0.04 eV higher. Among the states within 0.1 eV of the edge, that vertical distance falls to zero.", "Holes, whose edge lies at Γ: 1.89 mₑ along b, 35.6 at 16° from a and 98 at 16° from the normal to the ab plane, with a harmonic mean of 5.28. Their density-of-states mass, with all bands and valleys, is 7.92 mₑ. At the edge's own wavevector, the next band lies 0.02 eV lower. Among the states within 0.1 eV of the edge, that vertical distance falls to zero.", "The remaining notes are on the crystal's structure and ground state.", "Its volume ends 7% smaller than in the measured structure from which it began. The calculation leaves out thermal and zero-point expansion."], "on_the_method": {"known_error": "We have no test on crystals of molecules or on bands as narrow as its electrons' and holes', whose masses depend strongly on the functional, and whose real carriers often hop as small polarons."}}, "run_times": {"this_property": ["r²SCAN+rVV10 single point with band energies, 5 runs (60 atoms, 20 k-points): from 7 s (bands at 1 k-point) to 2.8 min (bands at 320 k-points) on 16 vCPUs, summing to 6.8 min.", "BoltzTraP2, band interpolation and Boltzmann transport (60 atoms, 9 bands, 143 irreducible k-points): 4 s on 4 vCPUs (AMD EPYC).", "Together these used 1.8 vCPU-hours."]}}